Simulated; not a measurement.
{"formula": "CaB3O5(OH)", "space_group": "Pna2_1", "property": "electronic permittivity and Born charges", "method": {"name": "HSE06 perturbation theory, with the ions held, on the structure from r²SCAN", "program": "dft", "known_error": "In our tests of HSE06 on 19 crystals without moments, the electronic permittivity was typically 2% from the measured one, and at worst 35% too low, but no tested crystal was molecular or hydrogen-bonded."}, "notes": ["The indices and the reflectance, at normal incidence, hold well below the gap and above the vibrations, and the polarisability is by Clausius and Mossotti's relation. A single permittivity is a mean over directions, and the single index and the reflectance follow from the mean electronic permittivity. The principal indices are listed lowest first, and the birefringence is their spread.", "Tensors have x along a and y in the plane of a and b, and a Born tensor is that of the atom at its site's listed position, with a row for each direction of the field. An element's sites are numbered in the structure's order.", "The structure's stability wasn't tested in HSE06.", "The remaining notes are on the crystal's structure and ground state.", "The gap in r²SCAN is typically 20 to 30% too narrow, by our tests."], "values": {"electronic_permittivity": 2.61, "refractive_index": 1.62, "principal_refractive_indices": [1.602, 1.611, 1.636], "birefringence": 0.034, "reflectance_below_the_gap": 0.055, "electronic_polarisability_Å3_per_formula_unit": 8.57, "electronic_permittivity_tensor": [[2.67, 0, 0], [0, 2.6, 0], [0, 0, 2.57]], "born_charges_e": [{"site": "Ca", "mean": 2.44, "tensor": [[2.58, -0.18, 0.13], [-0.18, 2.5, 0.05], [0.2, 0.03, 2.25]]}, {"site": "H", "mean": 0.54, "tensor": [[0.38, 0.2, 0], [0.15, 0.78, -0.08], [0, -0.1, 0.46]]}, {"site": "B1", "mean": 2.37, "tensor": [[2.36, -0.02, -0.06], [0.03, 2.14, 0], [-0.18, 0.02, 2.6]]}, {"site": "B2", "mean": 2.48, "tensor": [[2.44, 0.27, -0.05], [0.1, 2.43, -0.2], [0.27, -0.16, 2.56]]}, {"site": "B3", "mean": 2.08, "tensor": [[2.88, -0.28, -0.12], [-0.54, 1.54, -0.92], [-0.07, -0.92, 1.83]]}, {"site": "O1", "mean": -1.41, "tensor": [[-1.64, -0.26, 0.15], [-0.25, -1.24, 0.04], [0.15, 0.08, -1.36]]}, {"site": "O2", "mean": -1.82, "tensor": [[-1.72, -0.28, -0.22], [-0.22, -1.42, -0.3], [-0.29, -0.37, -2.33]]}, {"site": "O3", "mean": -1.71, "tensor": [[-1.3, -0.07, 0.39], [-0.05, -1.82, 0.19], [0.35, 0.21, -2.01]]}, {"site": "O4", "mean": -1.62, "tensor": [[-2.17, 0.17, 0.41], [0.25, -1.55, 0.08], [0.49, 0.05, -1.15]]}, {"site": "O5", "mean": -1.71, "tensor": [[-2.0, -0.58, 0.32], [-0.69, -1.77, 0.59], [0.29, 0.53, -1.35]]}, {"site": "O6", "mean": -1.63, "tensor": [[-1.8, 0.39, -0.04], [0.43, -1.59, 0.66], [-0.09, 0.7, -1.51]]}]}, "measured": ["Measured on CaB3O5OH (phase not stated): refractive index 1.637 (at 589 nm, middle principal value).", "Measured on CaB3O5(OH) (fabianite, P21/c): refractive index 1.65 (at 589 nm, greatest principal value).", "Measured on CaB3O5(OH) (fabianite, P21/c): refractive index 1.6085 (at 589 nm, least principal value)."], "structure": {"cell": {"a": 13.479, "b": 6.949, "c": 4.387}, "sites": [["Ca", "4a", 0.0949, 0.205, 0], ["H", "4a", 0.0462, 0.483, 0.4731], ["B", "4a", 0.0716, 0.7128, 0.0333], ["B", "4a", 0.1439, 0.8444, 0.5529], ["B", "4a", 0.2309, 0.5946, 0.8373], ["O", "4a", 0.0319, 0.3463, 0.4561], ["O", "4a", 0.0699, 0.7551, 0.3569], ["O", "4a", 0.0966, 0.8801, 0.848], ["O", "4a", 0.1429, 0.5497, 0.9753], ["O", "4a", 0.1774, 0.0278, 0.4202], ["O", "4a", 0.2325, 0.7216, 0.5982]], "relaxed_in": "r²SCAN", "starting_structure": "a calculated one from the Materials Project"}, "ground_state": {"method": "r²SCAN", "program": "dft", "energy_above_hull_meV_per_atom": 0, "magnetic_order": "none"}, "run_times": {"this_property": ["HSE06 single point (44 atoms, 8 k-points): 23 s on 16 vCPUs (AMD EPYC).", "HSE06 DFPT permittivity and Born charges with their ground state (44 atoms, 8 k-points, further k-points of its own for the field's response): 83 s on 16 vCPUs (AMD EPYC).", "Together these used 28 vCPU-minutes."]}}